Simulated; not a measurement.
{"formula": "Y2Te3", "space_group": "R-3m", "property": "point defect", "of": {"defect": "Zr on Y's site"}, "method": {"name": "HSE06 supercell at one k-point, with the atoms held where r²SCAN+rVV10 left them after a search in PBEsol, and corrected for its size", "program": "VASP 6.6.1, with our DFT code for the band gap and the permittivities, and pydefect 0.10.1 for the correction"}, "notes": ["Charges from +1 to −1 were calculated, in a supercell of 50 atoms whose images lie 11.5 Å apart. There, at one mean-value k-point, away from Γ, VASP relaxed eleven defect structures with PBEsol, and then, with r²SCAN+rVV10, the best at each charge that the defect held. A relaxation stops, often at its first step in the second functional, once it is predicted to gain under 4 meV more in the first or 8 meV in the second, and that gain is counted. One that runs out of steps may have up to 50 meV left. The size correction (after Kumagai and Oba) uses a static permittivity of 7.7 to 17.2 by axis.", "Only the nearest neighbours are listed, so longer bonds may be left out.", "The remaining notes are on the crystal's structure and ground state.", "The gap in r²SCAN+rVV10 is typically 20 to 30% too narrow, by our tests.", "With spin–orbit coupling a gap in r²SCAN+rVV10 is usually too narrow, so it needn't be nearer the real one than the gap without."], "caution": "Some of these results are doubtful; see the notes after them.", "values": {"host_band_gap_eV": 1.51, "stable_charges": [1, 0], "further_charges_may_be_stable": true, "transition_levels": [{"charges": "+1/0", "above_valence_band_eV": 1.19, "below_conduction_band_eV": 0.32}]}, "structure": {"cell": {"a": 4.365, "c": 31.413}, "sites": [["Y", "6c", 0, 0, 0.3969], ["Te", "3a", 0, 0, 0], ["Te", "6c", 0, 0, 0.2196]], "relaxed_in": "r²SCAN+rVV10", "starting_structure": "a calculated one from the Alexandria database"}, "ground_state": {"method": "r²SCAN+rVV10", "program": "our DFT code", "energy_above_hull_meV_per_atom": 74, "magnetic_order": "none"}, "notes_on_the_results": {"notes": ["VASP then ran HSE06 on three of the defect's structures and on the perfect cell, with the atoms held. Those are the states that were stable in r²SCAN or might become so, with any other spin that lay lowest in PBEsol but that neither of the two could hold, and the hybrid hasn't tested any other charge. The valence-band top is the perfect cell's highest level, moved by r²SCAN's step from its k-point to the true top, and the gap of 1.5 eV is HSE06's by our DFT code. These values leave out spin–orbit coupling, which narrows the ground state's gap by 0.21 eV.", "As the Fermi level rises through the gap, the defect's charge goes from +1 to 0. (+1/0) lies 1.19 eV above the valence-band top and 0.32 eV below the conduction-band bottom. No negative state was found to be stable in the gap (though the crossing (0/−1) lies only 0.12 eV inside the conduction band).", "Counting from the valence-band top, the study from r²SCAN+rVV10's energies, in the same gap, has (+1/0) at 1.19 eV.", "At a charge of +1, it has 6 Te at 2.81 to 3.15 Å, where Y had 6 Te at 2.97 to 3.22 Å. At a charge of 0, with one unpaired electron and 81% of the atoms' spin on one Zr, it has 6 Te at 2.85 to 3.17 Å, where Y had 6 Te at 2.97 to 3.22 Å.", "Where Zr has a partly filled d or f shell, its levels are less sure, since its structures and spins come from semilocal functionals, and a hybrid too can misplace such a shell. At a charge of −1 the extra electrons spread widely from each of the search's usual starting structures that settled in PBEsol, whose conduction band lies too low. So four distorted starting structures were relaxed again at a k-point where that band lies 0.17 eV higher. The lowest structure that kept those electrons localised gave no such state back at the usual k-point, with its atoms held. A DX centre isn't ruled out.", "The remaining notes are on the crystal's structure and ground state.", "The crystal lies 74 meV per atom above another structure of this formula, one from the Materials Project in space group Fddd."], "on_the_method": {"known_error": "Twenty donors' levels were 0.13 eV from measured ones on average, but the eight deeper than 0.1 eV were 0.3 off and the worst 1.2."}}, "run_times": {"this_property": ["Our DFT code, r²SCAN single point, 2 runs (5 atoms): 5 s (64 k-points) and 9 s (338 k-points) on 4 vCPUs (Intel Xeon).", "Our DFT code, r²SCAN single point with band energies, 4 runs (5 atoms): from 7 s (64 k-points, bands at 19 k-points) to 9 s (64 k-points, bands at 49 k-points) on 4 vCPUs (Intel Xeon), summing to 31 s.", "Our DFT code, HSE06 single point with band energies (5 atoms, 100 k-points, bands at 4 k-points): 80 s on 16 vCPUs (Intel Xeon).", "Our DFT code, r²SCAN DFPT Γ-point phonons, permittivity and Born charges with their ground state (5 atoms, 100 k-points, 500-point k-mesh for the density and further k-points of its own for the field's response): 71 s on 16 vCPUs (Intel Xeon).", "pydefect, finite-size charge corrections, 15 runs: 2 to 4 s each on 4 vCPUs (AMD EPYC), summing to 36 s.", "Its runs, timed or not, include those on the perfect crystal, and the semilocal search for the defect's structures."]}}